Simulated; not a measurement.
{"formula": "VFeNi2", "space_group": "P4/mmm", "property": "magnetocrystalline anisotropy and orbital moments", "method": {"name": "r²SCAN with spin–orbit coupling, in the projected form, by second variation, summed by tetrahedra", "program": "dft", "known_error": "On 20 ferromagnetic metals in our tests, given their measured structures and orders, it had the measured easy direction for 16 and the anisotropy constant within a factor of two for 10, but another order can reverse its sign. r²SCAN has no unique form for spins that can tilt. On 60 random magnets with small cells, in the DFT code but with smearing, older PAW data and coarser k-meshes, the spin–orbit part in its multicollinear form, which we trust less, differed from the projected form's by a median of 21%, and had the other sign for 6. In the projected form, second variation came within 10% of self-consistent runs for 56 of the 58 of those that had both."}, "notes": ["In the calculated order, spins are opposed in all of the Fe–V pairs at 2.49 Å and in none of the Fe–Fe pairs at 3.52 Å. The real crystal's pattern can be another.", "The anisotropy is for 0 K, and includes the dipolar energy. We haven't tested the orbital moments against measurements.", "The remaining notes are on the crystal's structure and ground state.", "r²SCAN puts the magnetic metals Cr, Fe and Co too low in energy beside many of their compounds, so one that has been made can seem unstable, most of all where that element is among its competing phases.", "r²SCAN can give a metal moments that are too large, or that the real one lacks, and can choose the wrong order."], "structure": {"cell": {"a": 3.521, "c": 3.659}, "sites": [["V", "1a", 0, 0, 0], ["Fe", "1c", 0.5, 0.5, 0], ["Ni", "2e", 0, 0.5, 0.5]], "relaxed_in": "r²SCAN", "starting_structure": "a calculated one from the Alexandria database"}, "values": {"anisotropy_constant_MJ_per_m3": -0.33, "anisotropy_energy_meV_per_magnetic_atom": -0.047, "easy_plane_at_right_angles_to": "c", "direction_is_clear_of_the_k_point_error": true, "field_that_turns_it_out_of_the_plane_T": 3.7, "spin_magnetisation_T": 0.22, "orbital_moments_μB": {"spins along c": {"V": -0.023, "Fe": 0.048, "Ni": 0.016}, "spins along a": {"V": -0.01, "Fe": 0.046, "Ni": 0.015}}}, "ground_state": {"method": "r²SCAN", "program": "dft", "energy_above_hull_meV_per_atom": 38, "magnetic_order": "ferrimagnetic"}, "notes_on_the_results": {"notes": ["Spin–orbit coupling is added to the collinear state by second variation. In r²SCAN the spin moments within atomic spheres are V −1.57, Fe 2.55, Ni 0.16 μB. The magnetic atoms are taken to be those of V and Fe.", "The spins lie in the plane at right angles to c. Along c they cost 0.047 meV per magnetic atom more, so K = −0.333 MJ/m³, to within about 0.025 from the k-points and how they are summed.", "In meV per magnetic atom, the energy along a less that along c is made of −0.077 from spin–orbit coupling in second variation with smearing, −0.007 from removing the smearing and +0.037 from the dipolar fields between the atoms (without a sample's shape). Half the change in each element's spin–orbit energy is V +0.027, Fe +0.005, Ni −0.109. That splits what two elements cause together equally between them, and would add up to the first part if second order were exact.", "Orbital moments are means over a site's atoms, projected on orthogonalised (Löwdin) atomic orbitals, in second variation, and positive where parallel to the atom's spin.", "As a magnet it has no easy axis, and so no magnetic hardness.", "The dipolar part is summed over the spin density of the run without spin–orbit coupling. It leaves out each atom's field on itself, taking an atom to be all the points that lie nearest to it. With touching spheres as the atoms, it would be +0.038 meV per magnetic atom, in place of +0.037.", "In its projected form, r²SCAN sees the spin density only along the direction that is being tested, so a tilt of the spins away from that direction has no exchange field.", "The finest k-mesh has 6,912 points. The directions' energies are summed on it by tetrahedra, which have no smearing but converge more slowly with the k-mesh. The density, the spin and orbital moments and the elements' shares have a Gaussian smearing of 0.1 eV. The PAW data and the cutoff, of 561 eV, are the defaults of the DFT code."]}, "run_times": {"this_property": ["r²SCAN single point (4 atoms, 864 k-points, spin-polarised): 11 s on 4 vCPUs (Intel Xeon).", "NumPy and SciPy, dipolar sum over the spin density: 1 s on 4 vCPUs (Intel Xeon).", "r²SCAN single point with force-theorem magnetic anisotropy, continued from the converged state (4 atoms, 864 k-points, 6,912-point k-mesh for the non-self-consistent bands, spin-polarised): 68 s on 4 vCPUs (Intel Xeon).", "Together these used 5.3 vCPU-minutes."]}}